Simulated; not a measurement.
{"formula": "CsI", "space_group": "Pm-3m", "property": "sound speeds, the Debye temperature, and rough estimates of the thermal conductivity", "method": {"name": "Christoffel's equation for sound, starting from the crystal as relaxed in rVV10", "program": "VASP 6.6.1", "run_in": "rVV10", "by_quantity": ["Debye temperature, longitudinal speed of sound, transverse speed of sound: rVV10, from the elastic constants"], "in_general": "The elastic constants, from strained cells in the ground state's own method, give the speeds and the Debye temperature. Cahill's model gives the conductivity of a glass, and Slack's formula a rough one for the crystal, with no scattering calculated and the anharmonicity guessed from Poisson's ratio. In our test on 51 measured crystals, with r²SCAN's elastic constants, Slack's was typically off by a factor of 2.6, either way. The ground state's own program gives the stresses. Our own scripts fit the elastic constants to them, and apply the published formulas."}, "values": {"longitudinal_sound_speed_of_a_polycrystal_in_km/s": 2.43, "shear_sound_speed_of_a_polycrystal_in_km/s": 1.39, "Debye_mean_of_the_sound_speeds_in_km/s": 1.54, "highest_sound_speed_in_any_direction_in_km/s": 2.44, "lowest_sound_speed_in_any_direction_in_km/s": 1.38, "acoustic_impedance_of_a_polycrystal_in_MRayl": 11.2, "Debye_temperature_from_the_elastic_constants_in_K": 127, "least_lattice_thermal_conductivity_at_300_K_by_Cahill's_model_in_W/(m_K)": 0.22, "lattice_thermal_conductivity_at_300_K_by_Slack's_formula_in_W/(m_K)": 2.7}, "structure": {"cell": {"a": 4.545}, "sites": [["Cs", "1a", 0, 0, 0], ["I", "1b", 0.5, 0.5, 0.5]], "relaxed_in": "rVV10", "starting_structure": "a measured one from the Crystallography Open Database"}, "notes_on_the_results": {"notes": ["Sound, from the elastic constants by VASP's rVV10: in a polycrystal 2.43 km/s lengthwise and 1.39 in shear, from a bulk modulus of 15.3 GPa, a shear modulus of 8.8 GPa and a density of 4.60 g/cm³. Its acoustic impedance is 11.2 MRayl.", "The three waves' speeds in km/s are 2.44, 1.38 and 1.38 along a. Over all directions they range from 1.38 to 2.44.", "Debye temperature: 127 K, from a mean speed of 1.54 km/s, which is over the single crystal's directions and weights the slowest waves most.", "Cahill's model gives 0.22 W/(m K) at 300 K for the conductivity that its lattice would have as a glass, which is roughly the least that it could have.", "Slack's formula gives 2.7 W/(m K) at 300 K, for 2 atoms in the primitive cell and a Grüneisen parameter of 1.54, which is only guessed from Poisson's ratio, 0.26. No scattering of phonons was calculated."]}, "run_times": {"this_calculation": ["The learned potential PET-OMat, finite-difference Hessian to precondition DFT's relaxation, 2 runs (2 atoms): 1 s each on 4 vCPUs (AMD EPYC).", "VASP, rVV10 relaxation in a fixed cell for the elastic constants, 2 runs (2 atoms, 256 k-points, 1 step): 21 s each on 16 vCPUs (AMD EPYC).", "Together these used 11 vCPU-minutes."]}}